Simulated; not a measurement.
{"material": "amorphous SiO₂/largely crystalline HfO₂ with an oxide layer of 75% Sn and 25% Al", "family": "dipole layers between amorphous silica and largely crystalline hafnia", "design": {"dopant": "Sn", "codopant": "Al", "share": 25}, "added_cations_1e14_per_cm2": {"Al": 1.81, "Sn": 5.44}, "method": "Learned potentials made this structure. NEP89 quenched the two films, and PET-MAD relaxed them, and then, with every mass set to 25 u, melted the middle of the stack at 5000 K, held it at 3200 K for 4.5 ps, cooled it to 1400 K in 9 ps and then to 100 K, and relaxed it. r²SCAN at 500 eV (PAW, Γ point, dipole correction) then relaxed it for up to 12 steps, towards 0.12 eV/Å. Atoms tagged 0 stayed where the potentials put them, and those tagged 2 moved as one body. The undoped stacks' and crystalline oxides' values were calculated beforehand in the DFT code, with the same PAW files. A threshold shift is the vacuum step of a blank, which is the same stack with a layer of HfO₂, less this stack's.", "check_against_measurements": "This method missed its check: for six elements, differences between mean shifts were 0.32 V off, where 0.25 was allowed and predicting no change gives 0.44. That supports a large change's direction, and not its size. The other quantities are unchecked. Measured with Al alone, in other stacks: +40 mV for each 10¹⁴/cm² (Suarez-Segovia et al., IEEE Electron Device Letters), and +0.12 V for 0.56 nm of its oxide (Zheng et al., IEEE Transactions on Electron Devices, 2022). No measured shift was compared for Sn.", "limits": "There is no silicon channel, gate metal or fixed charge, and the layer was put at the interface by hand. The potentials have no explicit long-range electrostatics. PET-MAD's energies favour large dipoles more than r²SCAN's do, so it probably exaggerates differences between layers. The slab's free faces can set its gap. The melt's height is fixed by an assumed volume for each oxide, which the added thickness mostly repeats.", "note": "This is one small glass. Its step scatters from glass to glass by 0.6 to 1.2 V, depending on the layer, so only the mean of many is a prediction. A state's shares are as the DFT code divides it among the atoms, and another division would give other shares.", "zero_of_the_shifts": "The blank only adds HfO₂ to HfO₂, which should shift nothing, yet its vacuum step lies 0.26 ± 0.05 V from that of the stack with no layer, for an unknown cause. So the zero of these shifts is unsure by about that much, and those from the blank were mostly more negative than the measured ones.", "threshold_shift_of_all_cells_V": {"mean": 0.015, "standard_error": 0.067, "cells": 117, "mean_from_the_stack_with_no_layer": 0.282}, "r2SCAN": {"vacuum_step_hafnia_less_silica_eV": -2.372, "slab_gap_eV": 1.429, "highest_filled_state_shares": {"O": 0.97, "Si": 0.03, "Hf": 0.0, "Sn": 0.01, "Al": 0.0}, "lowest_empty_state_shares": {"O": 0.58, "Si": 0.02, "Hf": 0.06, "Sn": 0.34, "Al": 0.0}, "threshold_shift_V": 0.976, "largest_force_left_eV_per_angstrom": 0.884, "dopants": {"Al": {"effective_coordination_number": 4.86, "oxygen_bond_angstrom": 1.85, "share_of_its_oxygens_on_Si": 0.3, "share_of_its_oxygens_on_Hf": 0.7}, "Sn": {"effective_coordination_number": 4.85, "oxygen_bond_angstrom": 2.026, "share_of_its_oxygens_on_Si": 0.57, "share_of_its_oxygens_on_Hf": 0.46}}, "Si_O_Si_bridges": 37, "oxygens_on_one_Si": 22, "O_O_bonds": 0}, "structure_from_the_learned_potentials": {"cell_angstrom": [10.5, 10.5, 29.0], "elements": "O O Si O Si O O O O O Si Si O O O O O O O Si O O Si O O O O O Si O O O O Si O Si O Si O O Si O O O Si O O O Si O Si Si Si Si Si O O O O O O O O O Si Si Si Si O Si O Si O O O Hf O O O O O O O Hf Hf O O O O O Hf Hf O O O O O O Hf Hf O O Hf O Hf O O Hf Hf O Hf Hf O O Hf O Hf O O Hf O O O O O O Hf O Hf O O Hf O O O Hf O Hf Hf O O Hf Hf O O Sn O Sn O O Al O O O O Sn Sn O O O O O O Sn Sn O Al", "tags": "11101100100001111100010011001010101110101001101101000000001100000111111121221212111222211121221111211111122112211222122221212222112211121122211211111111111111111111111", "positions_angstrom": [[0.904, 3.462, 11.456], [10.239, 3.969, 9.17], [1.977, 0.562, 9.382], [2.556, 7.418, 8.602], [8.015, 0.784, 13.3], [2.797, 6.39, 16.029], [2.048, 0.667, 7.775], [3.734, 3.728, 5.842], [1.583, 9.547, 9.75], [0.396, 8.59, 7.558], [4.088, 7.032, 8.252], [5.14, 9.681, 6.723], [4.251, 5.845, 7.164], [0.375, 2.91, 17.048], [0.52, 5.969, 11.815], [9.476, 5.871, 18.055], [0.129, 7.406, 9.761], [0.791, 1.546, 9.744], [7.866, 5.01, 7.453], [4.957, 4.532, 6.526], [5.914, 10.472, 7.924], [8.154, 0.055, 9.276], [1.022, 4.642, 8.415], [4.654, 8.32, 7.462], [4.264, 9.62, 11.94], [6.538, 8.639, 10.072], [7.579, 8.41, 7.753], [7.849, 2.363, 8.192], [7.11, 2.411, 15.399], [9.134, 9.117, 5.681], [6.446, 2.125, 16.86], [1.551, 3.405, 7.504], [6.48, 1.886, 10.338], [1.189, 8.236, 8.906], [0.666, 7.64, 17.05], [10.054, 7.163, 11.263], [7.449, 0.928, 14.827], [7.139, 3.821, 8.272], [2.5, 0.917, 12.827], [9.204, 5.132, 5.31], [1.634, 4.923, 11.292], [6.347, 9.361, 5.647], [3.873, 10.435, 6.05], [1.972, 5.061, 9.661], [1.36, 6.974, 15.698], [7.524, 7.031, 5.566], [7.161, 4.511, 9.746], [9.044, 2.194, 10.614], [2.306, 0.413, 6.192], [3.293, 0.925, 10.256], [7.704, 5.474, 5.904], [7.001, 9.549, 8.748], [0.225, 5.644, 5.697], [2.143, 3.384, 5.962], [7.676, 8.526, 6.128], [5.615, 3.677, 7.743], [6.231, 4.824, 5.498], [2.024, 1.841, 5.458], [4.932, 6.535, 9.501], [8.505, 6.744, 11.142], [0.423, 7.21, 5.241], [0.58, 5.734, 7.291], [1.295, 9.807, 5.526], [1.266, 4.502, 5.133], [0.193, 8.676, 5.966], [6.174, 2.498, 11.814], [10.492, 2.81, 10.294], [7.913, 1.604, 9.633], [4.872, 1.676, 12.32], [3.738, 0.632, 11.81], [7.37, 10.099, 12.426], [5.898, 7.222, 15.246], [9.139, 6.856, 22.033], [3.623, 1.819, 16.327], [7.389, 9.609, 23.806], [5.642, 8.32, 23.426], [3.606, 0.207, 20.161], [2.143, 4.336, 21.843], [5.648, 6.432, 18.825], [3.893, 1.926, 23.865], [5.767, 4.06, 11.907], [7.417, 6.711, 15.582], [1.913, 5.574, 18.306], [9.145, 3.077, 23.431], [0.391, 0.492, 22.332], [5.647, 4.328, 21.846], [0.395, 1.926, 23.86], [7.484, 8.337, 20.083], [4.661, 4.421, 17.455], [5.311, 2.412, 19.278], [9.14, 8.321, 23.425], [9.041, 9.51, 19.691], [3.886, 9.61, 23.801], [7.39, 7.168, 23.853], [2.472, 2.486, 18.933], [5.233, 7.645, 16.7], [3.85, 5.071, 20.097], [0.745, 3.083, 14.246], [7.391, 5.737, 22.326], [3.982, 1.174, 18.449], [9.608, 0.643, 13.328], [1.42, 0.298, 15.136], [9.017, 7.416, 16.415], [0.096, 3.114, 19.734], [2.09, 9.357, 19.721], [3.888, 7.17, 23.852], [3.891, 4.366, 23.798], [1.982, 4.207, 19.764], [0.492, 1.552, 18.49], [0.386, 9.612, 23.797], [3.889, 5.739, 22.326], [0.161, 9.539, 13.82], [5.078, 5.93, 14.721], [7.395, 1.924, 23.867], [3.892, 0.492, 22.338], [0.393, 4.367, 23.794], [6.268, 8.363, 18.568], [5.645, 9.579, 21.848], [2.142, 6.859, 22.028], [5.645, 3.074, 23.433], [2.144, 1.606, 22.044], [9.439, 8.76, 15.073], [5.641, 6.853, 22.036], [0.391, 5.634, 20.23], [2.138, 9.582, 21.843], [9.143, 4.331, 21.843], [2.144, 3.078, 23.429], [5.644, 1.603, 22.051], [10.235, 3.955, 15.577], [0.414, 0.248, 20.196], [9.142, 1.607, 22.047], [7.392, 0.489, 22.34], [3.261, 7.996, 18.858], [9.139, 0.67, 18.239], [7.415, 5.435, 20.29], [2.14, 8.322, 23.422], [0.274, 8.253, 19.519], [3.826, 6.313, 17.77], [0.39, 5.741, 22.321], [7.396, 4.365, 23.801], [9.135, 9.582, 21.846], [5.758, 4.471, 19.521], [9.099, 4.567, 19.638], [0.391, 7.171, 23.848], [5.869, 3.25, 14.784], [2.869, 9.585, 15.994], [7.683, 3.358, 18.939], [4.562, 4.832, 13.235], [10.309, 8.434, 12.227], [7.633, 0.492, 20.256], [4.596, 3.346, 16.022], [0.107, 5.971, 15.31], [7.483, 2.22, 12.712], [8.108, 8.604, 17.717], [5.822, 6.764, 12.101], [2.335, 1.996, 14.515], [5.98, 8.74, 12.286], [8.41, 3.366, 15.437], [2.985, 5.099, 12.113], [2.01, 0.05, 18.03], [5.826, 8.497, 14.272], [5.679, 10.343, 18.273], [3.452, 3.714, 14.594], [7.146, 1.433, 18.59], [6.709, 6.344, 10.368], [1.623, 8.215, 14.678], [0.511, 6.686, 18.65]]}, "structure_after_r2SCAN": {"cell_angstrom": [10.5, 10.5, 29.0], "elements": "O O Si O Si O O O O O Si Si O O O O O O O Si O O Si O O O O O Si O O O O Si O Si O Si O O Si O O O Si O O O Si O Si Si Si Si Si O O O O O O O O O Si Si Si Si O Si O Si O O O Hf O O O O O O O Hf Hf O O O O O Hf Hf O O O O O O Hf Hf O O Hf O Hf O O Hf Hf O Hf Hf O O Hf O Hf O O Hf O O O O O O Hf O Hf O O Hf O O O Hf O Hf Hf O O Hf Hf O O Sn O Sn O O Al O O O O Sn Sn O O O O O O Sn Sn O Al", "tags": "11101100100001111100010011001010101110101001101101000000001100000111111121221212111222211121221111211111122112211222122221212222112211121122211211111111111111111111111", "positions_angstrom": [[0.863, 3.308, 11.364], [10.196, 4.006, 9.149], [1.748, 0.601, 9.336], [2.556, 7.418, 8.602], [7.654, 0.682, 13.333], [1.953, 5.728, 15.861], [2.048, 0.667, 7.775], [3.734, 3.728, 5.842], [1.505, 9.568, 9.761], [0.396, 8.59, 7.558], [4.088, 7.032, 8.252], [5.14, 9.681, 6.723], [4.251, 5.845, 7.164], [0.046, 2.612, 16.785], [0.408, 5.823, 11.814], [8.714, 5.832, 17.924], [0.168, 7.334, 9.744], [0.425, 1.459, 9.542], [7.866, 5.01, 7.453], [4.957, 4.532, 6.526], [5.914, 10.472, 7.924], [8.115, 0.062, 9.345], [1.022, 4.642, 8.415], [4.654, 8.32, 7.462], [4.09, 9.726, 11.473], [6.477, 8.642, 10.042], [7.579, 8.41, 7.753], [7.849, 2.363, 8.192], [6.676, 2.361, 15.294], [9.134, 9.117, 5.681], [5.847, 2.101, 16.699], [1.551, 3.405, 7.504], [6.349, 1.838, 10.32], [1.189, 8.236, 8.906], [0.042, 7.446, 16.885], [10.007, 7.027, 11.173], [6.979, 0.844, 14.832], [7.139, 3.821, 8.272], [2.346, 0.646, 12.92], [9.204, 5.132, 5.31], [1.547, 4.796, 11.271], [6.347, 9.361, 5.647], [3.873, 10.435, 6.05], [1.954, 5.034, 9.687], [0.656, 6.604, 15.56], [7.524, 7.031, 5.566], [7.1, 4.45, 9.772], [8.879, 2.288, 10.668], [2.306, 0.413, 6.192], [2.884, 1.212, 10.319], [7.704, 5.474, 5.904], [7.001, 9.549, 8.748], [0.225, 5.644, 5.697], [2.143, 3.384, 5.962], [7.676, 8.526, 6.128], [5.615, 3.677, 7.743], [6.231, 4.824, 5.498], [2.024, 1.841, 5.458], [4.895, 6.544, 9.539], [8.481, 6.622, 11.03], [0.423, 7.21, 5.241], [0.58, 5.734, 7.291], [1.295, 9.807, 5.526], [1.266, 4.502, 5.133], [0.193, 8.676, 5.966], [5.962, 2.492, 11.745], [10.341, 2.785, 10.215], [7.822, 1.614, 9.64], [4.597, 1.747, 12.262], [3.475, 0.684, 11.73], [7.097, 9.958, 12.5], [4.898, 7.467, 15.037], [8.369, 6.68, 21.894], [3.169, 1.514, 16.337], [6.619, 9.432, 23.667], [4.872, 8.143, 23.287], [2.894, -0.074, 20.022], [1.374, 4.16, 21.704], [4.816, 6.423, 18.459], [3.123, 1.75, 23.726], [5.607, 4.064, 11.95], [6.278, 7.299, 15.978], [1.096, 5.296, 18.176], [8.375, 2.901, 23.292], [-0.379, 0.316, 22.193], [4.877, 4.152, 21.707], [-0.375, 1.75, 23.721], [6.692, 8.205, 19.765], [4.047, 4.206, 17.39], [4.633, 2.263, 19.155], [8.37, 8.144, 23.286], [8.308, 9.373, 19.53], [3.116, 9.434, 23.662], [6.62, 6.992, 23.714], [1.737, 2.222, 18.928], [3.785, 7.935, 16.317], [3.082, 4.927, 19.85], [0.448, 2.752, 14.051], [6.621, 5.561, 22.187], [3.313, 0.988, 18.407], [9.248, 0.511, 13.487], [1.141, -0.12, 15.152], [8.306, 7.294, 16.259], [-0.711, 3.017, 19.443], [1.316, 9.128, 19.658], [3.118, 6.994, 23.713], [3.121, 4.189, 23.659], [1.204, 3.992, 19.664], [-0.246, 1.429, 18.325], [-0.383, 9.435, 23.658], [3.119, 5.563, 22.187], [-0.242, 9.356, 13.752], [4.447, 5.991, 14.614], [6.625, 1.748, 23.728], [3.122, 0.316, 22.199], [-0.377, 4.191, 23.655], [5.715, 8.221, 18.152], [4.875, 9.402, 21.709], [1.372, 6.682, 21.889], [4.875, 2.898, 23.294], [1.374, 1.43, 21.905], [8.92, 8.46, 14.861], [4.871, 6.676, 21.897], [-0.366, 5.472, 20.092], [1.368, 9.406, 21.704], [8.373, 4.155, 21.704], [1.374, 2.902, 23.29], [4.874, 1.427, 21.912], [9.888, 3.646, 15.321], [-0.263, 0.072, 19.971], [8.372, 1.43, 21.908], [6.623, 0.313, 22.2], [2.215, 7.801, 18.415], [8.408, 0.649, 18.07], [6.606, 5.369, 20.098], [1.37, 8.146, 23.283], [-0.474, 8.075, 19.42], [2.98, 6.002, 17.621], [-0.38, 5.565, 22.182], [6.626, 4.188, 23.662], [8.365, 9.405, 21.707], [5.005, 4.358, 19.347], [8.307, 4.514, 19.518], [-0.378, 6.995, 23.709], [5.491, 3.34, 14.74], [1.969, 8.956, 16.333], [6.936, 3.271, 18.8], [4.302, 4.486, 13.375], [10.209, 8.314, 12.156], [6.914, 0.342, 20.102], [4.213, 3.029, 16.067], [-0.65, 5.727, 15.18], [7.192, 2.14, 12.756], [7.738, 8.565, 17.608], [5.889, 6.814, 12.141], [1.994, 1.66, 14.584], [5.656, 8.741, 12.027], [8.01, 3.233, 15.45], [2.826, 4.945, 12.207], [1.437, -0.261, 17.825], [4.955, 8.643, 13.999], [5.043, 10.188, 18.033], [3.097, 3.388, 14.639], [6.45, 1.321, 18.469], [6.653, 6.273, 10.393], [1.178, 7.878, 14.674], [-0.202, 6.542, 18.539]]}, "run_times": ["melt and quench of 2 cells with the learned potential PET-MAD, 64 runs (167 atoms): 3,048 to 6,376 s each on 4 vCPUs (AMD EPYC, Intel Xeon).", "r²SCAN relaxation, 128 runs (167 atoms): 121 to 1,069 s each on 16 vCPUs (AMD EPYC, Intel Xeon).", "HSE06 single point, 2 runs (167 atoms): 649 to 962 s each on 16 vCPUs (Intel Xeon)."]}